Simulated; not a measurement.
{"formula": "LaS2", "space_group": "Pnma", "property": "surface energy and band edges", "of": {"face": "(2 0 1)", "termination": "S, with S at 0.32 Å and 2 S at 0.62 Å beneath it as cut"}, "method": {"name": "r²SCAN on a slab, with HSE06 for the band edges that are marked so", "program": "dft", "known_error": "In our tests on ten faces, ionisation energies were on average 0.4 eV off in HSE06 and 0.8 in r²SCAN, and up to 1.1 and 1.7 too low (MgO), and seven faces' affinities 0.3 and 0.4 eV off on average, and up to 0.9 and 1.2; the surface energy is untested."}, "notes": ["The band edges are the crystal's own, and leave out the face's states in the gap.", "The cut isn't flat, but goes round some atoms.", "The cut breaks 16.7 La–S (2.91 to 3.26 Å) bonds per nm², for the two new faces together.", "The slab is bare and stoichiometric. A learned potential (PET-OMat) chose its cut and starting positions, from which r²SCAN relaxed it, with its middle held. A reconstruction may have been missed."], "structure": {"cell": {"a": 8.185, "b": 16.42, "c": 4.165}, "sites": [["La", "8d", 0.1301, 0.1116, 0.2161], ["S", "4c", 0.0995, 0.25, 0.6591], ["S", "4c", 0.3939, 0.25, 0.1432], ["S", "8d", 0.1255, 0.5672, 0.2378]], "relaxed_in": "r²SCAN", "starting_structure": "a calculated one from the Materials Project", "slab": {"atoms": 144, "thickness_A": 17.5, "surface_cell": {"a": 11.68, "b": 16.42, "gamma": 90.0}}}, "values": {"surface_energy_J_per_m2": 0.57, "ionisation_energy_eV": 4.72, "electron_affinity_eV": 3.8, "ionisation_energy_hse06_eV": 5.06, "electron_affinity_hse06_eV": 3.76, "gap_at_face_eV": 0.71, "filled_surface_states_above_valence_top_eV": 0.21, "tensile_surface_stress_averaged_over_directions_N_per_m": 0.4, "outer_atoms_move_out_from_slab_middle_A": {"S": 0.05}}, "ground_state": {"method": "r²SCAN", "program": "dft", "energy_above_hull_meV_per_atom": 0, "magnetic_order": "none"}, "notes_on_the_results": {"notes": ["Another cut of this face gives 0.59 J/m².", "The remaining notes are on the crystal's structure and ground state.", "The crystal's relaxation began in space group Pna2_1 with 24 atoms in the primitive cell, and ended within 0.03 Å of the higher symmetry of space group Pnma.", "At its size, the gap in r²SCAN is typically 20 to 40% too narrow, by our tests, and can be under half the real one."]}, "run_times": {"this_property": ["The learned potential PET-OMat, first guess at the structure, which DFT may not use (24 atoms): 10 s on 4 vCPUs (AMD EPYC).", "The learned potential PET-OMat, screening and relaxations of candidate slabs, 3 runs (at most 128 atoms): from 47 s (1 face) to 7.9 min (16 faces) on 16 vCPUs (AMD EPYC), summing to 9.7 min.", "r²SCAN relaxation in a fixed cell, 10 runs (cell with vacuum): from 15 s (24 atoms, 18 k-points, 4 steps) to 2.2 min (144 atoms, 4 k-points, 6 steps) on 16 vCPUs (AMD EPYC), summing to 12 min.", "r²SCAN single point, 16 runs: from 12 s (24 atoms, 70 k-points) to 2.1 min (144 atoms, 6 k-points, cell with vacuum) on 16 vCPUs (AMD EPYC), summing to 11 min.", "r²SCAN single point, 2 runs (cell with vacuum): 16 s (24 atoms, 8 k-points) and 27 s (48 atoms, 4 k-points) on 4 vCPUs (AMD EPYC).", "r²SCAN single point with band energies, 5 runs (cell with vacuum): from 54 s (48 atoms, 28 k-points, bands at 26 k-points) to 5.5 min (144 atoms, 6 k-points, bands at 12 k-points) on 16 vCPUs (AMD EPYC), summing to 14 min.", "r²SCAN single point with band energies, 2 runs (24 atoms, bands at 1 k-point): 21 s (30 k-points) and 25 s (32 k-points) on 4 vCPUs (AMD EPYC).", "HSE06 single point with band energies (24 atoms, 30 k-points, bands at 1 k-point): 35 s on 32 vCPUs (AMD EPYC).", "HSE06 single point, 5 runs (cell with vacuum): from 31 s (24 atoms, 8 k-points) to 4.2 min (96 atoms, 2 k-points) on 16 vCPUs (AMD EPYC), summing to 13 min.", "Together these used 16 vCPU-hours.", "These runs were for 5 cuts of its faces together."]}}